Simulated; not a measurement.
{"formula": "La2AlRhO6", "space_group": "Fm-3m", "property": "refractive index and optical absorption", "method": {"name": "r²SCAN by independent particles, moved to HSE06's gap, without excitons, local fields, phonons or spin–orbit coupling", "program": "dft", "known_error": "In our tests on 54 crystals with direct gaps over 1.2 eV, it missed the refractive index measured below the gap by 3% on average, while Abbe numbers were about a quarter too high, and absorption near the edge was often only half the measured."}, "notes": ["r²SCAN misplaces the f levels of La, so the transitions from or to them are unreliable.", "If this gap lies between the filled and the empty d levels of Rh, excitations within that shell can absorb light far below it.", "The onsets share the error of HSE06's gap. In our tests on 13 compounds of Ru, Rh or Os without moments, to which it gave under 2.3 eV, HSE06's gap was always wider than the measured one, by 0.35 eV on average.", "The remaining notes are on the crystal's structure and ground state.", "In our tests on compounds of Rh, Ir, Pd, Pt or Au with oxygen or a halogen, the gap in r²SCAN was typically 30 to 50% narrower than HSE06's, which may itself be too wide."], "structure": {"cell": {"a": 7.728}, "sites": [["La", "8c", 0.25, 0.25, 0.25], ["Al", "4a", 0, 0, 0], ["Rh", "4b", 0.5, 0.5, 0.5], ["O", "24e", 0.2415, 0, 0]], "relaxed_in": "r²SCAN", "starting_structure": "a calculated one from the Alexandria database"}, "values": {"refractive_index_at_long_wavelengths": 2.2, "electronic_permittivity": 4.83, "refractive_index_at_589_nm": 2.25, "abbe_number": 32, "onset_of_direct_absorption_at_1_per_μm_eV": 4.37, "onset_above_band_gap_eV": 1.12, "onset_of_direct_absorption_at_10_per_μm_eV": 4.7, "direct_absorption_at_589_nm_per_μm": 0, "efficiency_of_an_ideal_solar_cell_0.5_μm_thick_by_direct_absorption_percent": 0.1}, "ground_state": {"method": "r²SCAN", "program": "dft", "energy_above_hull_meV_per_atom": 66, "magnetic_order": "none"}, "notes_on_the_results": {"notes": ["Every transition is moved up by 1.52 eV, which makes the least direct gap 3.35 eV, as in HSE06. The band gap in HSE06 is 3.25 eV, and without phonons nothing is absorbed between the two.", "The transition across r²SCAN's least direct gap, at X, is forbidden or nearly so: its Kane energy 2|p|²/m is under 0.01 eV. The first transition at that point whose mean Kane energy is 1 eV or more lies 2.74 eV higher.", "Direct absorption that is under 1 per μm, but can still matter in a thick piece, begins at the least direct gap of 3.35 eV.", "Up to 10 eV, the mean ε₂, smoothed by 0.1 eV, has peaks of 2.5 at 5.0 eV, 7.8 at 7.2 eV and 6.5 at 9.0 eV."]}, "run_times": {"this_property": ["HSE06 single point with band energies (10 atoms, 5×5×5 k-mesh, bands at 2 k-points): 11 s on 16 vCPUs (AMD EPYC).", "r²SCAN single point with independent-particle optics (10 atoms, 5×5×5 k-mesh, 96 bands, k·p interpolation between the k-points): 23 s on 4 vCPUs (AMD EPYC).", "r²SCAN single point with independent-particle optics (10 atoms, 5×5×5 k-mesh, 1 k-point for the optics, 44 empty bands): 6 s on 4 vCPUs (AMD EPYC).", "Together these used 4.9 vCPU-minutes."]}}